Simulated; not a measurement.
{"formula": "La6GeSe3S2", "space_group": "C2/m", "property": "electric field gradients and quadrupole couplings", "method": {"name": "r²SCAN+rVV10", "program": "dft", "known_error": "In our tests on 74 crystals, 83 quadrupole couplings of various elements lay typically 10% from the measured ones, and within 25% four times in five, though small ones can be far off."}, "notes": ["The gradients are for atoms at rest. Vzz is the tensor's principal value of largest size. A coupling is the size of eQVzz/h, for the isotope's tabulated quadrupole moment Q (Stone, IAEA, INDC(NDS)-0833, 2021). A site's number counts its element's sites in the structure's order."], "caution": "Some of these results are doubtful; see the notes after them.", "structure": {"cell": {"a": 18.686, "b": 4.274, "c": 8.559, "beta": 103.81}, "sites": [["La", "4i", 0.1644, 0, 0.0914], ["La", "4i", 0.1701, 0, 0.5749], ["La", "4i", 0.4968, 0, 0.7541], ["Ge", "2a", 0, 0, 0], ["Se", "2c", 0, 0, 0.5], ["Se", "4i", 0.3336, 0, 0.1684], ["S", "4i", 0.3324, 0, 0.6654]], "relaxed_in": "r²SCAN+rVV10", "starting_structure": "a calculated one from the Alexandria database"}, "values": {"sites": {"La1": {"Vzz_1e21_V_per_m2": -6.8, "asymmetry": 0.04, "Vzz_axis": "along its bonds to Ge and Se", "isotope": "139La", "quadrupole_coupling_size_MHz": 33.9, "highest_NQR_line_MHz": 7.26}, "La2": {"Vzz_1e21_V_per_m2": 0.46, "asymmetry": 0.03, "Vzz_axis": "at 45° to its shortest bond (to S)", "isotope": "139La", "quadrupole_coupling_size_MHz": 2.27, "highest_NQR_line_MHz": 0.486}, "La3": {"Vzz_1e21_V_per_m2": 6.89, "asymmetry": 0.16, "Vzz_axis": "along its bonds to S and Se", "isotope": "139La", "quadrupole_coupling_size_MHz": 34.3, "highest_NQR_line_MHz": 7.34}, "Ge": {"Vzz_1e21_V_per_m2": 0.64, "asymmetry": 0.88, "isotope": "73Ge", "quadrupole_coupling_size_MHz": 3.05, "highest_NQR_line_MHz": 0.474}, "Se1": {"Vzz_1e21_V_per_m2": -2.27, "asymmetry": 0.8}, "Se2": {"Vzz_1e21_V_per_m2": -1.17, "asymmetry": 0.44}, "S": {"Vzz_1e21_V_per_m2": -0.45, "asymmetry": 0.37, "isotope": "33S", "quadrupole_coupling_size_MHz": 0.751, "highest_NQR_line_MHz": 0.384}}}, "ground_state": {"method": "r²SCAN+rVV10", "program": "dft", "energy_above_hull_meV_per_atom": 20, "magnetic_order": "none"}, "notes_on_the_results": {"notes": ["At La2, a coarser mesh of k-points changes the gradient by 19%.", "At Ge, Se1, Se2 and S, a coarser mesh of k-points may change the gradient by up to a quarter, or by 0.04 × 10²¹ V/m² where it is small.", "Where the asymmetry is near 1, Vzz's sign and axis say little."]}, "run_times": {"this_property": ["r²SCAN+rVV10 single point with electric field gradients, 2 runs (12 atoms): 23 s (288 k-points) and 30 s (600 k-points) on 16 vCPUs (AMD EPYC)."]}}